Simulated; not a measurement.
{"step": "MoO(OH)Cl* → MoOCl* + OH*", "face": "β-Mo₂N(001)", "about": "Part of a network of reactions for the thermal atomic layer deposition of Mo2N on itself. The slab was cut from the crystal at rev-vdW-DF2's lattice (a = 4.244, c = 7.987 Å), and is 10.3 Å thick, with its lowest 67% of atoms held and Mo and N outermost. In rev-vdW-DF2 it had the lowest surface energy of 12 endings with the film's own formula, of 8 low-index faces that aren't polar, each in its smallest cell. In rev-vdW-DF2's tests of this slab with Cl, CO and an adatom, a finer k-mesh than the energies' moved an energy of adsorption by up to 0.03 eV (1.3%), a wider cell (where the site was the same) by 0.01 eV (0.4%), and more held layers by 0.01 eV (0.6%), where the percentages are of those energies' mean size. In rev-vdW-DF2 3.5% of the bulk crystal's phonon modes are imaginary, down to 125i cm⁻¹, so it may distort, though this slab didn't. By that functional's static energies this ending would take up more N wherever the film is stable, so a lone fragment here binds to a face that would probably be partly covered. Vibrations are taken on a rigid slab, so by the reduced mass the stretch of a bond to one of its N, other than H's, can be a quarter or more too low. The film is taken to be this form of the crystal, though it may grow in another, or be amorphous.", "method": "Plane-wave PAW DFT in our DFT code. rev-vdW-DF2 made the structures and vibrations, from starts that learned potentials proposed, and r²SCAN+rVV10, optB88-vdW and RPBE are single points on those structures. optB88-vdW is close kin to rev-vdW-DF2, so their agreement shows little, and RPBE has no dispersion, so it binds large fragments too weakly. A star marks what is adsorbed. Each fragment is alone in its cell on a clean face, where a film that grows is crowded and rough. Energies are electronic, with no zero-point energy unless they say so. The slab is Mo72N36, with its lowest 72 atoms held, in a cell of 1.08 nm² by 27.5 Å, with a dipole correction. Its k-mesh is 2×2 shifted for structures and 3×3 shifted for energies, which are extrapolated from a Gaussian smearing of 0.2 eV. Each energy had a search for lower electronic states. rev-vdW-DF2's also tested for a magnet, and the other methods have spin only where it found one. Wavenumbers are with the slab held still, so by the reduced mass the stretch of a bond to one of its atoms is too low, by up to about half where that atom is much the lighter. Reactants and products are each at their lowest found, and apart, from runs that aren't among those timed here. Atoms count as bonded within 1.22 times the sum of their covalent radii plus 0.1 Å, and hollows of different stacking aren't told apart.", "search": "The learned potential PET-MAD began 18 scans and 40 guesses with the bonds half made, and refined the lowest, which it also tried at 24 other places. Another learned potential climbed from 32 copies of the lowest tops. DFT tried 3 of the lowest paths, and a lower one may exist. Moves between sites and conformers are taken to be faster than the step. One calculator jumped between all these structures, which is the likely cause of any warning on its trajectory's energy.", "known_errors": ["Against 15 barriers of small molecules on Ru, Rh, Ir and NiAl, derived from measurements (three are those of functionals that match molecular beams, one of them RPBE), the mean absolute error was 0.41 eV (46% of the mean size) in rev-vdW-DF2, 0.50 (55%) in r²SCAN+rVV10, 0.35 (39%) in optB88-vdW and 0.16 (18%) in RPBE. On average rev-vdW-DF2 put the 7 from the gas 0.56 eV (77%) too low, the 5 splittings on the surface 0.29 eV (31%) too low and the 3 recombinations 0.28 eV (22%) too high. In rev-vdW-DF2, 29 differences between them of over 0.2 eV (0.87 on average) were 58% off, and 86% had the right sign. So rev-vdW-DF2 missed our pass mark (0.2 eV and 25%, with differences under 50% off and 85% right in sign). RPBE met it. Trends between faces are barely tested. No measured case had a halogen, a precursor or a large ligand, or was on Mo or a silicide.", "In all 26 whole reactions that were checked against tabulated enthalpies (of metal halides, carbonyls and RuO₄), all four methods put the way from the gaseous precursor to the film too far uphill, by a mean 1.6 to 1.9 eV a molecule (47% to 57% of the mean size). Their spread doesn't show this error, and how it's shared among the steps is unknown.", "A random 162 steps were searched again on PET-MAD alone, about three times as hard and from another seed. In rev-vdW-DF2 its top was over 0.1 eV lower (about 14% of a typical barrier) in 24, and that much higher in 11. Only 10 of the lower ones were converged saddles that lead to the products, and those were at most 0.5 eV lower.", "As a test of the program alone, VASP made r²SCAN+rVV10 single points on the same structures for 1099 steps of smaller fragments without spin. Its barriers differed from our DFT code's by a mean 0.004 eV (0.6% of their mean size), and by at most 0.03."], "outcome": "The top is a saddle that was converged on DFT's forces, with a negative curvature along its mode. DFT relaxations from its two sides gave the structures before and after it. Those could stop at 0.05 eV/Å, so either may be a shelf and no true minimum.", "top_above_the_reactants_eV": {"rev-vdW-DF2": 0.57, "r²SCAN+rVV10": 0.65, "optB88-vdW": 0.56, "RPBE": 0.53, "range": "0.12 eV, 21% of their mean size (0.09 eV without RPBE)"}, "reaction_energy_eV": {"rev-vdW-DF2": 0.13, "r²SCAN+rVV10": 0.23, "optB88-vdW": 0.15, "RPBE": 0.15, "range": "0.10 eV, 61% of their mean size (0.10 eV without RPBE)", "signs": "agree"}, "rates": {"about": "By transition-state theory, at kT/h over the highest in free energy of the top and the two sides, with no tunnelling, diffusion or count of equivalent paths. Where two fragments meet, a constant is per site, and is to be multiplied by both coverages. The adsorbate's atoms vibrate harmonically on a rigid slab, with imaginary modes and those under 50 cm⁻¹ raised to that, which understates the entropy of what is loosely bound.", "°C": [200, 300, 400], "forward": {"rev-vdW-DF2_zero_point_change_to_the_top_eV": -0.03, "rev-vdW-DF2_prefactor_over_the_top_at_300_°C_per_s": "3.1e+12", "log10_rate_constant_per_s": {"rev-vdW-DF2": [6.6, 7.7, 8.4], "r²SCAN+rVV10": [5.8, 7.0, 7.9], "optB88-vdW": [6.8, 7.8, 8.5], "RPBE": [7.1, 8.1, 8.8], "range": [1.3, 1.1, 0.9], "range_without_RPBE": [1.0, 0.8, 0.6]}}, "backward": {"rev-vdW-DF2_zero_point_change_to_the_top_eV": -0.03, "rev-vdW-DF2_prefactor_over_the_top_at_300_°C_per_s": "7.0e+12", "log10_rate_constant_per_s": {"rev-vdW-DF2": [8.4, 9.2, 9.8], "r²SCAN+rVV10": [8.7, 9.4, 10.0], "optB88-vdW": [8.7, 9.5, 10.0], "RPBE": [9.1, 9.8, 10.3], "range": [0.7, 0.6, 0.5], "range_without_RPBE": [0.3, 0.3, 0.2]}}}, "in_rev-vdW-DF2": {"apart": {"MoO(OH)Cl*": "Mo to 4 Mo; Cl to 1 Mo; O to 1 Mo (×2)", "MoOCl*": "Mo to 4 Mo; Cl to 1 Mo; O to 1 Mo", "OH*": "O to 2 Mo"}, "along_the_path": {"before": {"eV_against_the_top_on_the_structures_mesh": -0.29, "parting_Mo1–O3_Å": 2.17, "bonded": "Mo to 4 Mo; Cl to 1 Mo; O to 1 Mo (×2)"}, "top": {"eV_against_the_top_on_the_structures_mesh": 0.0, "parting_Mo1–O3_Å": 3.04, "bonded": "Mo to 4 Mo; Cl to 1 Mo; O to 1 Mo (×2)"}, "after": {"eV_against_the_top_on_the_structures_mesh": -0.27, "parting_Mo1–O3_Å": 3.61, "bonded": "Mo to 4 Mo; Cl to 1 Mo; O to 2 Mo; O to 1 Mo"}}, "at_the_top": {"bonds_to_the_slab_Å": {"Mo1–Mo(s)": [2.53, 2.74, 2.77, 2.86], "Cl2–Mo(s)": [2.52], "O3–Mo(s)": [2.04], "O5–Mo(s)": [2.02]}, "own_bonds_Å": {"Mo1–Cl2": 2.4, "O3–H4": 0.98, "Mo1–O5": 1.81}, "bader_charge_e": -1.25, "bader_charges_e": {"Mo1": 0.88, "Cl2": -0.58, "O3": -1.11, "H4": 0.52, "O5": -0.95}, "work_function_eV": {"clean": 4.15, "with_it": 4.33}, "d_band_centre_of_the_bonded_atoms_when_clean_eV": -0.3, "largest_move_of_a_slab_atom_Å": 0.18, "wavenumbers_cm-1": "100i 103 112 123 170 185 191 260 315 354 414 460 695 721 3620", "structure_Å": "Mo1 0.00 0.00 1.54; Cl2 1.71 1.54 2.22; O3 2.42 -1.84 1.65; H4 2.20 -2.68 2.09; O5 -1.22 -1.33 1.74; Mo(s) 1.64 1.45 -0.30; Mo(s) -1.38 -1.54 -0.27; Mo(s) -1.26 1.37 -0.17; Mo(s) 1.56 -1.52 -0.17"}}, "run_times": ["a search for a fragment's poses with the learned potential PET-MAD (113 atoms): 840 s on 16 vCPUs (AMD EPYC).", "a search for a step's saddles with the learned potential PET-MAD (113 atoms): 1,426 s on 16 vCPUs (Intel Xeon).", "rev-vdW-DF2 search for a saddle and its ends in our DFT code, with the learned potential PET-MAD choosing the steps, 2 runs (113 atoms): 544 to 1,602 s each on 16 vCPUs (AMD EPYC).", "rev-vdW-DF2 relaxation of a slab in our DFT code (108 atoms): 56 s on 16 vCPUs (AMD EPYC).", "rev-vdW-DF2 single point on a slab in our DFT code, with a search for lower electronic states, 3 runs (108 to 113 atoms): 31 to 1,487 s each on 16 vCPUs (AMD EPYC, Intel Xeon).", "r²SCAN+rVV10 single point on a slab in our DFT code, with a search for lower electronic states, 2 runs (108 to 113 atoms): 227 to 381 s each on 16 vCPUs (AMD EPYC, Intel Xeon).", "optB88-vdW single point on a slab in our DFT code, with a search for lower electronic states, 2 runs (108 to 113 atoms): 95 to 105 s each on 16 vCPUs (AMD EPYC, Intel Xeon).", "RPBE single point on a slab in our DFT code, with a search for lower electronic states, 2 runs (108 to 113 atoms): 82 to 122 s each on 16 vCPUs (AMD EPYC, Intel Xeon).", "searches for saddles and their ends with a learned potential, and not DFT (113 atoms): 37 s on one shared H100.", "rev-vdW-DF2 force constants of an adsorbate by finite differences in our DFT code (113 atoms): 873 s on 16 vCPUs (AMD EPYC)."]}